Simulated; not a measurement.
{"formula": "NiV2S4", "space_group": "C2/m", "property": "band gap", "method": {"name": "HSE06, without phonons or spin–orbit coupling", "program": "dft", "known_error": "In our tests on 44 magnetic insulators of 3d metals, HSE06 missed the measured gap, mostly an edge of absorption, by 0.7 eV on average, and was usually too wide."}, "notes": ["The least direct gap is taken within one spin.", "HSE06's band edges were sought on its k-mesh, at points where the ground state's bands lie at or near their edges, and where its own levels pointed to a narrower gap. So a place that symmetry doesn't fix is usually taken from those bands, and is only rough.", "HSE06 can open a false gap in a magnetic chalcogenide, pnictide or intermetallic compound of V, Cr, Fe, Co or Ni that is really a metal, or make a real gap far too wide: in one of our tests three times the measured one.", "Coordinates of k are in the reciprocal axes of the conventional cell.", "The remaining notes are on the crystal's structure and ground state.", "Without a U, r²SCAN can turn an insulating sulfide or selenide with moments into a metal, as r²SCAN did GaV₄S₈ in our tests, though most such metals had no gap in HSE06 either.", "r²SCAN can give a metal moments that are too large, or that the real one lacks, and can choose the wrong order."], "caution": "Some of these results are doubtful; see the notes after them.", "structure": {"cell": {"a": 12.391, "b": 3.44, "c": 5.863, "beta": 115.77}, "sites": [["Ni", "2a", 0, 0, 0], ["V", "4i", 0.2623, 0, 0.2965], ["S", "4i", 0.1158, 0, 0.4475], ["S", "4i", 0.3655, 0, 0.0216]], "relaxed_in": "r²SCAN", "starting_structure": "a calculated one from the Materials Project"}, "values": {"band_gap_eV": 1.11, "gap_type": "indirect", "valence_top_at": "near k = (1.07, 0, −0.4)", "conduction_bottom_at": "near k = (0.73, 0.11, −0.4)", "least_direct_gap_eV": 1.2, "least_direct_gap_at": "near k = (1.07, 0, −0.4)"}, "ground_state": {"method": "r²SCAN", "program": "dft", "energy_above_hull_meV_per_atom": 10, "band_gap_eV": 0.0, "magnetic_order": "ferrimagnetic"}, "notes_on_the_results": {"notes": ["At their nearest, the two edges' k-points lie 0.28 Å⁻¹ apart.", "Both edges belong to the majority spin.", "HSE06's state is the lower of two that were found with the d or f orbitals filled differently, by 8 meV per atom.", "The structure was relaxed as a metal's, since r²SCAN leaves it no gap."]}, "run_times": {"this_property": ["HSE06 single point with band energies, 2 runs (7 atoms, 135 k-points, bands at 9 k-points, spin-polarised): 2.3 to 4.5 min each on 16 vCPUs (AMD EPYC).", "PBEsol+U single point, 7 runs (7 atoms, 36 k-points, spin-polarised): 7 to 21 s each on 4 vCPUs (AMD EPYC), summing to 87 s.", "PBEsol+U search for the lowest filling of the orbitals (7 atoms, 36 k-points, spin-polarised, light settings): 26 s on 4 vCPUs (AMD EPYC).", "Together these used 1.9 vCPU-hours."]}}